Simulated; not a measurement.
{"series": "Loss of H from MCpH3 as a radical, in the gas", "what_changes": "the central atom, M", "about": "These values are gathered from the members' own records, and the series may have further members that aren't given here. A pair of members is compared in the methods that have both. The methods disagree on it if two put it in opposite orders, each by more than any stated margin, and it's otherwise too close to tell if one is within that margin. Signs are counted likewise. A percentage is null where the mean size is within the margin. Agreement between methods doesn't show that they're right.", "quantities": [{"quantity": "the reaction's enthalpy at 298 K, in kJ/mol", "methods_and_checks": [{"for": ["TiCpH3", "ZrCpH3", "HfCpH3"], "about": "Single points, in Gaussian bases, on PBE0-D3(BJ) structures, with shared vibrational and spin–orbit terms. CCSD(T) is in a triple-zeta basis, with MP2's correction to quadruple zeta. A member may never have been made. The check that follows covers only the members that are marked as within it. On 30 measured transition metals' bond enthalpies (nearly all to F, Cl or methyl, and none of them to Zr or Hf), ωB97M-V is off by a mean of 18 kJ/mol (4.8%), and passes the marks that were set beforehand."}, {"for": ["SiCpH3"], "about": "Single points, in Gaussian bases, on PBE0-D3(BJ) structures, with shared vibrational and spin–orbit terms. CCSD(T) is in a triple-zeta basis, with MP2's correction to quadruple zeta. A member may never have been made. The check that follows covers only the members that are marked as within it. On 36 measured main-group bond enthalpies (nearly all to H, halogens or alkyls, and none of them to Ga or In), ωB97M-V is off by a mean of 10 kJ/mol (3.1%), and passes the marks that were set beforehand."}], "members": [{"member": "TiCpH3", "ωB97M-V": 227.2, "PBE0-D3(BJ)": 224.2, "r²SCAN-D4": 246.8, "ωB97M(2)": 237.3, "CCSD(T)": 245.3}, {"member": "ZrCpH3", "ωB97M-V": 307.3, "PBE0-D3(BJ)": 293.9, "r²SCAN-D4": 298.0, "ωB97M(2)": 306.5, "CCSD(T)": 309.9}, {"member": "HfCpH3", "ωB97M-V": 333.7, "PBE0-D3(BJ)": 318.5, "r²SCAN-D4": 321.3, "ωB97M(2)": 332.4, "CCSD(T)": 331.7}, {"member": "SiCpH3", "note": "It's within the check.", "ωB97M-V": 387.0, "PBE0-D3(BJ)": 361.9, "r²SCAN-D4": 362.3, "ωB97M(2)": 386.0, "CCSD(T)": 384.1}], "agreement": {"margin": 4.0, "all methods": {"on_each_member's_sign": {"agree": 4, "disagree": 0}, "on_each_pair's_order": {"agree": 6, "disagree": 0}}, "PBE0-D3(BJ) against ωB97M-V": {"on_each_member's_sign": {"agree": 4, "disagree": 0}, "on_each_pair's_order": {"agree": 6, "disagree": 0}, "mean_difference": -14.2, "mean_absolute_difference_as_percent_of_the_mean_size": 4.5, "mean_absolute_difference_in_changes_between_members_as_percent_of_their_mean_size": 13.5}, "r²SCAN-D4 against ωB97M-V": {"on_each_member's_sign": {"agree": 4, "disagree": 0}, "on_each_pair's_order": {"agree": 6, "disagree": 0}, "mean_difference": -6.7, "mean_absolute_difference_as_percent_of_the_mean_size": 5.3, "mean_absolute_difference_in_changes_between_members_as_percent_of_their_mean_size": 26.9}, "ωB97M(2) against ωB97M-V": {"on_each_member's_sign": {"agree": 4, "disagree": 0}, "on_each_pair's_order": {"agree": 6, "disagree": 0}, "mean_difference": 1.75, "mean_absolute_difference_as_percent_of_the_mean_size": 1.1, "mean_absolute_difference_in_changes_between_members_as_percent_of_their_mean_size": 6.8}, "CCSD(T) against ωB97M-V": {"on_each_member's_sign": {"agree": 4, "disagree": 0}, "on_each_pair's_order": {"agree": 6, "disagree": 0}, "mean_difference": 3.95, "mean_absolute_difference_as_percent_of_the_mean_size": 2.0, "mean_absolute_difference_in_changes_between_members_as_percent_of_their_mean_size": 13.4}}}, {"quantity": "the length of the bond that breaks, in Å", "methods_and_checks": ["Relaxed in PBE0-D3(BJ), in the DFT code. On 33 measured gas-phase bond lengths, PBE0-D3(BJ) is off by a mean of 0.009 Å (0.5%), and passes the marks that were set beforehand."], "members": [{"member": "TiCpH3", "PBE0-D3(BJ)": 1.711}, {"member": "ZrCpH3", "PBE0-D3(BJ)": 1.865}, {"member": "HfCpH3", "PBE0-D3(BJ)": 1.85}, {"member": "SiCpH3", "PBE0-D3(BJ)": 1.487}]}]}